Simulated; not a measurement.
{"formula": "EuOF", "space_group": "R-3m", "property": "relaxed structure and formation energy", "method": {"name": "r²SCAN", "program": "dft", "known_error": "On oxides and halides in our tests, it missed measured formation enthalpies by 0.07 eV per atom and volumes by 1% on average. Its competing phases and elements may have used one too. Put on one zero, their energies agreed within 0.13 meV per atom in nine of ten, but about one magnetic run in fifty ended in another state."}, "notes": ["A learned potential took the relaxation's first steps, and DFT finished it. No distortion of lower symmetry was looked for, except any that an order of spins or orbitals brings, so the crystal may be unstable against one.", "The hull is built from a list of measured and predicted phases of these elements, in the same method. Most of those were relaxed by a learned potential and then loosely by DFT, which in a few left the potential's cell as it was.", "The formation energy is relative to distorted bcc Eu (antiferromagnetic in r²SCAN), O₂ molecules and F₂ molecules.", "r²SCAN puts Eu's filled 4f levels too high, which narrows the gap of a compound of divalent Eu or closes it, and its volume can be 5% too small. It also binds trivalent Eu too weakly, by about 0.6 eV for each Eu atom beyond its usual error, in our test against measurement.", "Its gap is called direct or indirect in the zone of the magnetic cell, which is twice as large as the crystal's primitive cell and folds its bands.", "Beside the open 4f shell of trivalent Ce, Eu or Yb, the gap in r²SCAN usually opens at the 4f levels, and was 4 to 8 times too narrow in our tests on five oxides.", "r²SCAN can choose the wrong magnetic order, or give one to a crystal that really has none."], "caution": "Some of these results are doubtful; see the notes after them.", "structure": {"cell": {"a": 3.892, "c": 19.261}, "sites": [["Eu", "6c", 0, 0, 0.2421], ["O", "6c", 0, 0, 0.1224], ["F", "6c", 0, 0, 0.3705]], "relaxed_in": "r²SCAN", "before_relaxation": {"source": "a calculated one from the Materials Project", "space_group": "R-3m", "cell": {"a": 3.908, "c": 19.264}, "sites": [["Eu", "6c", 0, 0, 0.2426], ["O", "6c", 0, 0, 0.1226], ["F", "6c", 0, 0, 0.3706]]}}, "values": {"formation_energy_eV_per_atom": -3.626, "energy_above_hull_meV_per_atom": 0, "cohesive_energy_eV_per_atom": 5.59, "band_gap_eV": 0.42, "gap_is_direct": true, "least_direct_gap_eV": 0.42, "density_g_per_cm3": 7.37, "volume_Å3_per_atom": 14.03, "magnetic_order": "antiferromagnetic", "kind_of_order_is_decided_in_this_method": false, "net_moment_μB_per_formula_unit": 0.0, "dimensions_of_bonding": 3, "is_polar": false, "nearest_neighbours_Å": {"Eu–O": 2.31, "Eu–F": 2.47}, "neighbours": {"Eu": "4 O (1 at 2.31 and 3 at 2.33 Å) and 4 F (1 at 2.47 and 3 at 2.48 Å) [EuO₄F₄ cube]", "O": "4 Eu (1 at 2.31 and 3 at 2.33 Å)", "F": "4 Eu (1 at 2.47 and 3 at 2.48 Å)"}, "shortest_distances_of_other_pairs_Å": {"Eu–Eu": 3.67}, "lowest_mixture_of_other_formulas": [{"formula": "Eu5O4F7", "space_group": "C2", "share_of_atoms": 0.762, "formation_energy_eV_per_atom": -3.709, "structure_is_by_analogy": true}, {"formula": "Eu2O3", "space_group": "Ia-3", "share_of_atoms": 0.238, "formation_energy_eV_per_atom": -3.137}], "energy_above_that_mixture_meV_per_atom": -53}, "measured": ["Measured on EuOF (phase not stated): density 7.37 g/cm³."], "notes_on_the_results": {"notes": ["Through its 4 O and 4 F, Eu shares edges with 12 Eu.", "Another structure of this formula, one built by analogy with a form of CeOF, in space group P4/nmm, lies 2 meV per atom above the crystal, which counts as a tie, and has nearly the same volume.", "The relaxed crystal is itself among the listed phases, one from the Materials Project, and the Materials Project or the COD lists a sample in its space group.", "Its Eu has a moment of about 6 μB, which marks it as trivalent, or nearly so. The real trivalent ion has no moment in its ground state, since its orbital moment, which is left out here, cancels its spin. r²SCAN also puts its one empty majority-spin 4f level at or just above the Fermi level, which closes any real gap or makes it far too narrow.", "The magnetic order is undecided, since the lowest states are too close to rank with confidence.", "The gap depends on the order: in r²SCAN and on the same k-points, another state, with a net moment of 6.0 μB per formula unit, has a gap that is 0.15 eV narrower."]}, "run_times": {"relaxation_and_ground_state": ["r²SCAN single point, 12 runs (spin-polarised): from 6 s (6 atoms, 256 k-points, light settings) to 22 s (12 atoms, 128 k-points, light settings) on 4 vCPUs (AMD EPYC), summing to 2.4 min.", "r²SCAN relaxation (6 atoms, 256 k-points, spin-polarised, 6 steps): 18 s on 4 vCPUs (AMD EPYC).", "r²SCAN single point with band energies (12 atoms, 256 k-points, bands at 88 k-points, spin-polarised): 16 s on 16 vCPUs (AMD EPYC).", "r²SCAN single point with band energies (12 atoms, 256 k-points, bands at 6 k-points, spin-polarised): 17 s on 4 vCPUs (AMD EPYC).", "Together these used 16 vCPU-minutes."]}}